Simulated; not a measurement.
{"kind": "the pinning of a ferroelectric domain wall by a point defect", "material": "HfO₂", "phase": "the polar orthorhombic phase (Pca2₁), with its long axis a, its polar and spacer layers of oxygen stacked along b, and its polar axis c. Its non-polar parent is taken as the cubic fluorite", "condition": "on its own relaxed lattice", "wall": "180° wall on (010), with the tetragonal pattern kept and the polar layers in register", "domains": "B is A under the operation (−a,b,−c) about a cation's site of the cubic fluorite. The tetragonal pattern is the oxygen columns' alternating shift along a.", "route": "As the wall moves, each oxygen stays within its own tetrahedron of cations.", "defect": "N in place of O, with a charge of −1", "site": "at (0.25, 0.25, 0.25) of the non-polar parent's cell. The oxygen's site has 4 cation neighbours in A and 4 in B", "method": "Plane-wave PAW DFT at 0 K, with no applied field and no zero-point energy, in our DFT code, whose builds are named with the runs below. The main method is r²SCAN+rVV10, on whose forces the structures were relaxed. The periodic cell has 216 sites and two walls, and is 45 Å long. Its vectors are held at the clean cell's, midway through a step. The defect repeats every 7.3 Å along the wall, one to 53 Å², and every energy is for that area. A uniform background balances its charge, with no correction. Its images make a charged sheet, whose field can attract a wall that is more polarisable than a domain. One wall was put at 4 places, 5.0 Å apart. At each, the defect began on its own site, wherever the switching had carried that, and its diffusion wasn't searched. Deep in a domain the defect lies 15.0 Å or more from either wall. Each time DFT relaxed it, the learned potential PET-MAD then relaxed 11 shaken copies, and DFT tried the lowest other forms that it found, and those from the wall's other places, if any. PET-MAD also relaxed up to 10 starts each time with one nearby oxygen moved by about 1 Å. DFT tried up to three low forms from those, and any like forms from the other places, short of a hop, which lowered none of the structures. A wall's stated distance leaves out any slide or lean of under a fifth of a step. At its lowest place, the host's moves and any empty site count from a clean cell whose wall lies only about there, which can shift them by 0.1 Å or more. A climbing elastic band joins each place to the next. It began on the clean wall's path, and on another too where PET-MAD found a lower one from other orders of the moving rows. The values in r²SCAN, PBEsol, LDA and HSE06 are single points on the main method's structures, stretched to each one's own lattice, which tend to agree better than separate relaxations would. At this wall the LDA can favour the form halfway through a step, where it usually has no point. So its barriers, which count from a band's ends, can lie far under its highest climbs, as they did by 21 to 69% in three alloys that are rich in Zr. Our DFT code's energies are on a shifted 2×2×1 k-mesh, at a cutoff of 540 eV (510 in HSE06). Its search for lower electronic states was on for each of those points, which were closed shells, without spin.", "numerical_checks": "For 55 cases in AlN, GaN and ZnO, a cell of 1.5 or 2 times the area, with longer columns, changed 54 bindings by 0.012 eV on average (7% of their mean size, and 0.15 eV at most, though some under 0.04 eV rose by half or more), and one by 0.22 eV, or 46% (GaN's N vacancy with a charge of +3, which took another form in the wider cell). But the barrier through the defect, less the clean wall's, fell in 46 of the 47 that have one, on average by about 100% of its mean size, and in nine enough to change its sign. For three defects in PbTiO₃, at 2.25 times the area, those two changes were 27% and 87%. For six at HfO₂'s Pbca wall, at twice the area, they were 7% and 104%, and for a charged vacancy the second changed sign. At another of HfO₂'s (010) walls three bindings fell by 8 to 38%, most for a charged vacancy that had held the wall partway through a step. So barriers, and such bindings, hold only for the cell that is named. Other walls of fluorites, and the niobates, hadn't been compared so. In 16 cases VASP's bindings on the same structures differed by 4% on average. Three times as many shaken copies changed none of 15 defects in AlN, HfO₂ and PbTiO₃ by over 1 meV, but shakes can miss a lower form altogether. Only fluorites can have had such starts, and the method says if they did. ", "series": ["The 180° wall on (010), with the tetragonal pattern kept and the polar layers in register, moving so that each oxygen stays within its own tetrahedron of cations, in HfO₂, on its own relaxed lattice, with a defect at (0.25, 0.25, 0.25) of the non-polar parent's cell, in a supercell of 216 sites, changing the defect", "The 180° wall on (010), with the tetragonal pattern kept and the polar layers in register, moving so that each oxygen stays within its own tetrahedron of cations, in HfO₂, with N in place of O, with a charge of −1, at (0.25, 0.25, 0.25) of the non-polar parent's cell, changing the biaxial strain", "The 180° wall on (010), with the tetragonal pattern kept and the polar layers in register, moving so that each oxygen stays within its own tetrahedron of cations, with N in place of O, with a charge of −1, at (0.25, 0.25, 0.25) of the non-polar parent's cell, in a supercell of 216 sites, changing the crystal"], "lab_check": "No measured wall energy, barrier or binding energy was found for HfO₂ or ZrO₂, so these values are unchecked. Of the first twelve 180° walls calculated in Hf₀.₅Zr₀.₅O₂, the main method's lowest is the one that is locally Pbca, which is the one that has been imaged (PMC8814215). That is a weak test, since earlier calculations agree. A preprint's line scans find more La at two of HfO₂'s walls than in the domains (arXiv:2603.15041), and our mark, set beforehand, was that La paired with a vacancy binds by over 0.05 eV at more than half of the walls. It does so at four of the six that were calculated, one of them by only 0.07 eV, and the other two give no binding, since the vacancy hops. That too is weak, as it tests only a sign, and our rule for telling a hop was settled after those runs.", "frame": "The wall lies in the xy plane, with the domain A above it and B below, and a step moves it upwards, so that B grows. From the non-polar parent, A's cations are shifted against its anions towards +x, and B's towards −x, and at a 90° wall both towards +z as well. A row is a line of atoms along x.", "meanings": "The binding energy is how far the lowest of the wall's places lies below the defect deep in the domain that it prefers. It's about zero or negative for a defect that repels the wall. It's counted from the named site, and another may be far lower even in a domain. The highest climb is the largest rise from any place to a later one as the wall passes, where steps beyond those calculated are taken to have the clean barrier.", "binding_energy_eV": {"r²SCAN+rVV10": 0.005, "r²SCAN": 0.004, "PBEsol": 0.004, "LDA": 0.004, "HSE06": 0.004}, "energy_deep_in_B_less_that_deep_in_A_eV": {"r²SCAN+rVV10": -0.001, "r²SCAN": 0.001, "PBEsol": -0.001, "LDA": -0.002, "HSE06": 0.002}, "clean_wall's_barrier_eV": {"r²SCAN+rVV10": 0.264, "r²SCAN": 0.282, "PBEsol": 0.234, "LDA": 0.191, "HSE06": 0.254}, "barrier_of_the_step_through_the_defect_upwards_and_downwards_eV": {"r²SCAN+rVV10": [0.236, 0.446], "r²SCAN": [0.231, 0.451], "PBEsol": [0.208, 0.427], "LDA": [0.196, 0.405], "HSE06": [0.2, 0.437]}, "highest_climb_to_pass_the_defect_upwards_and_downwards_eV": {"r²SCAN+rVV10": [0.456, 0.461], "r²SCAN": [0.463, 0.468], "PBEsol": [0.438, 0.443], "LDA": [0.412, 0.418], "HSE06": [0.449, 0.453]}, "agreement": "Every method puts the defect's binding energy to the wall within 0.02 of zero. The methods agree on the sign of the barrier of the step through the defect, as the mean of its two directions, less the clean wall's, and span 46% of the largest value. The methods agree on the sign of the highest climb to pass the defect, in the harder direction, less the clean wall's barrier, and span 19% of the largest value.", "as_the_wall_passes": {"states": ["defect deep in A", "wall 5.1 Å below the defect", "top of band 1", "wall 0.0 Å below the defect", "top of band 2", "wall 5.0 Å above the defect", "top of band 3", "wall 10.0 Å above the defect", "defect deep in B"], "energies_eV": {"r²SCAN+rVV10": [0.0, 0.008, 0.455, 0.22, 0.456, 0.01, 0.309, -0.005, -0.001], "r²SCAN": [0.0, 0.009, 0.463, 0.233, 0.463, 0.012, 0.317, -0.004, 0.001], "PBEsol": [0.0, 0.008, 0.438, 0.23, 0.438, 0.011, 0.286, -0.005, -0.001], "LDA": [0.0, 0.005, 0.412, 0.216, 0.412, 0.007, 0.261, -0.006, -0.002], "HSE06": [0.0, 0.009, 0.448, 0.249, 0.449, 0.012, 0.29, -0.004, 0.002]}}, "in_r²SCAN+rVV10": {"clean_wall_energy_mJ_per_m2": 420, "single_domain": {"lattice_Å": {"a": 5.231, "b": 5.018, "c": 5.043}, "change_of_polarisation_as_the_wall_passes_by_Berry_phases_µC_per_cm2": 108.0}, "deep_in_A": {"N in place of O": {"distances_to_the_nearest_counter_ions_Å": [2.08, 2.1, 2.15, 2.15], "Bader_charge": -1.73}, "furthest_move_of_a_host_atom": "O, by 0.08 Å"}, "deep_in_B": {"N in place of O": {"distances_to_the_nearest_counter_ions_Å": [2.08, 2.1, 2.15, 2.15], "Bader_charge": -1.73}, "furthest_move_of_a_host_atom": "O, by 0.08 Å"}, "at_the_lowest_of_the_wall's_places": {"N in place of O": {"distances_to_the_nearest_counter_ions_Å": [2.08, 2.1, 2.15, 2.15], "Bader_charge": -1.73}, "furthest_move_of_a_host_atom": "O, by 0.08 Å"}}, "from_the_last_filled_level_to_the_first_empty_one_on_the_k-mesh_deep_in_A_deep_in_B_and_at_the_lowest_place_eV": {"about": "The charged sheet bends the bands across this cell, which can narrow these by 1 eV or more, and in a squat cell its images can widen them. So they're neither the crystal's gap nor a lone defect's level.", "r²SCAN+rVV10": [4.12, 4.12, 4.16], "HSE06": [5.08, 5.08, 5.12], "with_the_walls_and_no_defect": {"r²SCAN+rVV10": 4.94, "HSE06": 6.09}}, "structure_in_r²SCAN+rVV10": {"about": "The atoms within 3.9 Å of the defect at the lowest of the wall's places, in Å from it.", "atoms": ["N 0.000 0.000 0.000", "Hf -1.243 -1.397 -0.917", "Hf 1.240 -1.052 1.326", "Hf -1.236 1.162 1.316", "Hf 1.233 1.504 -0.920", "O 2.560 0.133 0.003", "O 0.557 0.670 2.420", "O -2.569 0.120 0.006", "O -0.005 2.647 0.446", "O 0.003 -2.661 0.406", "O 0.580 -1.962 -1.968", "O 0.617 0.687 -2.712", "O -1.985 -0.540 2.387", "O -1.931 -0.579 -2.672", "O -1.942 2.037 -1.943", "O 2.514 -2.486 0.391", "O -2.527 -2.491 0.437", "O 0.568 -1.937 3.071", "O 2.516 2.741 0.437", "O -2.529 2.745 0.391", "O 0.562 3.276 -1.938"]}, "run_times": ["r²SCAN+rVV10 relaxation of the unit cell in our DFT code, with starts or steps proposed by the learned potential PET-MAD, and its Berry phases (12 atoms): 73 s on 8 vCPUs (AMD EPYC).", "r²SCAN+rVV10 relaxations and elastic bands of a clean wall in our DFT code, with starts or steps proposed by the learned potential PET-MAD (108 atoms): 2,751 s on 8 vCPUs (AMD EPYC).", "r²SCAN+rVV10 single points in our DFT code, with a search for lower electronic states (108 atoms): 905 s on 8 vCPUs (AMD EPYC).", "r²SCAN+rVV10 relaxations and elastic bands of the clean wall in the defect's cell, in our DFT code, with starts or steps proposed by the learned potential PET-MAD (216 atoms): 2,625 s on 32 vCPUs (AMD EPYC).", "r²SCAN+rVV10 relaxations of the defect with the wall at one place, in our DFT code, with starts or steps proposed by the learned potential PET-MAD, 6 runs (216 atoms): 389 to 476 s each on 16 vCPUs (AMD EPYC).", "r²SCAN+rVV10 relaxations in our DFT code, where the defect's forms at the wall's places differed, from each other's: 10 s on 16 vCPUs (AMD EPYC).", "a search by the learned potential PET-MAD for forms of the defect with one anion moved far, and r²SCAN+rVV10 relaxations in our DFT code of any low ones, 6 runs: 119 to 275 s each on 16 vCPUs (Intel Xeon).", "r²SCAN+rVV10 elastic bands of one step of the wall, in our DFT code, with starts or steps proposed by the learned potential PET-MAD, 3 runs (216 atoms): 2,718 to 2,967 s each on 16 vCPUs (AMD EPYC).", "r²SCAN+rVV10 single points in our DFT code, with a search for lower electronic states, 2 runs (216 atoms): 1,195 to 3,428 s each on 16 vCPUs (AMD EPYC).", "r²SCAN relaxation of the unit cell in our DFT code, with starts or steps proposed by the learned potential PET-MAD, and its Berry phases (12 atoms): 61 s on 8 vCPUs (AMD EPYC).", "r²SCAN single points in our DFT code, with a search for lower electronic states, 2 runs (216 atoms): 1,281 to 2,537 s each on 16 vCPUs (AMD EPYC).", "PBEsol relaxation of the unit cell in our DFT code, with starts or steps proposed by the learned potential PET-MAD, and its Berry phases (12 atoms): 63 s on 8 vCPUs (AMD EPYC).", "PBEsol single points in our DFT code, with a search for lower electronic states, 2 runs (216 atoms): 302 to 746 s each on 16 vCPUs (AMD EPYC).", "LDA relaxation of the unit cell in our DFT code, with starts or steps proposed by the learned potential PET-MAD, and its Berry phases (12 atoms): 55 s on 8 vCPUs (AMD EPYC).", "LDA single points in our DFT code, with a search for lower electronic states, 2 runs (216 atoms): 310 to 962 s each on 16 vCPUs (AMD EPYC).", "HSE06 relaxation of the unit cell in our DFT code, with starts or steps proposed by the learned potential PET-MAD (12 atoms): 63 s on 8 vCPUs (AMD EPYC).", "HSE06 single points in our DFT code, with a search for lower electronic states, 2 runs (216 atoms): 168 to 302 s each on one H200."]}